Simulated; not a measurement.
{"formula": "LaCuOS", "space_group": "P4/nmm", "property": "relaxed structure and formation energy", "method": {"name": "r²SCAN", "program": "dft", "known_error": "On compounds other than oxides and halides in our tests, it missed measured formation enthalpies by 0.06 eV per atom and volumes by 1.6% on average. Its competing phases and elements may have used any of our builds. Put on one zero, their energies agreed within 0.13 meV per atom in nine of ten, but about one magnetic run in fifty ended in another state."}, "notes": ["A learned potential took the relaxation's first steps, and DFT finished it. No distortion of lower symmetry was looked for, except any that an order of spins or orbitals brings, so the crystal may be unstable against one.", "The hull is built from a list of measured and predicted phases of these elements, in the same method. Most of those were relaxed by a learned potential and then loosely by DFT, which in a few left the potential's cell as it was.", "In our tests the cohesive energies of 22 transition metals missed by 0.4 eV per atom on average, and a compound carries its elements' errors in proportion.", "Our list of phases has no other structure of this formula, so none was compared.", "r²SCAN puts Cu's and Ag's filled d levels too high, so such a compound's gap is typically 0.6 to 1.1 eV too narrow, and can close."], "structure": {"origin_choice": 2, "cell": {"a": 3.98, "c": 8.536}, "sites": [["La", "2c", 0.25, 0.25, 0.3515], ["Cu", "2a", 0.75, 0.25, 0], ["O", "2b", 0.75, 0.25, 0.5], ["S", "2c", 0.25, 0.25, 0.8419]], "relaxed_in": "r²SCAN", "before_relaxation": {"source": "a measured one from the Crystallography Open Database", "space_group": "P4/nmm", "origin_choice": 2, "cell": {"a": 3.996, "c": 8.517}, "sites": [["La", "2c", 0.25, 0.25, 0.3522], ["Cu", "2a", 0.75, 0.25, 0], ["O", "2b", 0.75, 0.25, 0.5], ["S", "2c", 0.25, 0.25, 0.839]]}}, "values": {"formation_energy_eV_per_atom": -2.267, "energy_above_hull_meV_per_atom": 0, "cohesive_energy_eV_per_atom": 5.67, "band_gap_eV": 1.93, "gap_is_direct": true, "least_direct_gap_eV": 1.93, "density_g_per_cm3": 6.15, "volume_Å3_per_atom": 16.9, "magnetic_order": "none", "dimensions_of_bonding": 3, "is_polar": false, "nearest_neighbours_Å": {"La–O": 2.36, "Cu–S": 2.4}, "neighbours": {"La": "4 O at 2.36 Å and 4 S at 3.26 Å", "Cu": "4 S at 2.40 Å and 4 Cu at 2.81 Å [CuS₄ tetrahedron]", "O": "4 La at 2.36 Å", "S": "4 Cu at 2.40 Å and 4 La at 3.26 Å"}, "shortest_distances_of_other_pairs_Å": {"La–Cu": 3.6, "La–La": 3.79}, "lowest_mixture_of_other_formulas": [{"formula": "La2O2S", "space_group": "P-3m1", "share_of_atoms": 0.625, "formation_energy_eV_per_atom": -3.46, "structure_is_from": "the Materials Project"}, {"formula": "Cu3S2", "space_group": "P-42_1m", "share_of_atoms": 0.312, "formation_energy_eV_per_atom": -0.267, "structure_is_by_analogy": true}, {"formula": "Cu", "share_of_atoms": 0.062}], "energy_above_that_mixture_meV_per_atom": -21}, "measured": ["Measured at an unlisted temperature: a = 3.996 Å and c = 8.517 Å (Ueda and Hosono, Thin Solid Films 411, 115, 2002; COD 1532334). The relaxed volume is 0.6% smaller. In the measured cell, the relaxed fractional coordinates put every atom within 0.03 Å of its measured place.", "The measured band gap is 3.21 eV, as the free exciton's emission peak, at 300 K, by photoluminescence, on an epitaxial film, taken here to be of the form with space group P4/nmm (Hiramatsu et al., Journal of Applied Physics, 2003).", "The measured binding energy of the exciton is about 0.05 eV, by optical spectroscopy, on an epitaxial film (Hiramatsu et al., Applied Physics Letters, 2003).", "A measured gap includes the effects of vibrations and of spin–orbit coupling, which usually narrow it, and an optical one is lower again by the exciton's binding. Where the gap is indirect, a value that isn't said to be direct or indirect may be the lowest direct gap.", "Measured: band gap 3.1 eV (ZrCuSiAs type, direct).", "Measured: band gap 3.14 eV (tetragonal, direct).", "Measured: band gap 3.1 eV.", "Measured: band gap 3.1 eV (298 K).", "Measured: density 6.14 g/cm³ (measured density).", "Measured: volume 17.00 Å³/atom (diffraction)."], "notes_on_the_results": {"notes": ["Through its 4 O and 4 S, La shares faces with 4 La, edges with 4 La and 4 Cu, and corners with 4 La and 8 Cu. Through its 4 S, Cu shares edges with 4 La and 4 Cu, and corners with 8 La and 4 Cu (Cu–S–Cu 112°).", "The formation energy is relative to double hcp La, fcc Cu, O₂ molecules and orthorhombic S₈.", "The relaxed crystal is itself among the listed phases, one from the Materials Project, and the Materials Project or the COD lists a sample in its space group.", "No moments survive from a start with parallel spins.", "The band gap is direct, at Γ."]}, "run_times": {"relaxation_and_ground_state": ["r²SCAN single point, 2 runs (8 atoms): 7 s (64 k-points, spin-polarised) and 8 s (294 k-points) on 4 vCPUs (Intel Xeon).", "r²SCAN relaxation (8 atoms, 64 k-points, 5 steps): 8 s on 4 vCPUs (Intel Xeon).", "r²SCAN single point with band energies, 2 runs (8 atoms, 64 k-points): 8 s (bands at 63 k-points) and 8 s (bands at 3 k-points) on 4 vCPUs (Intel Xeon).", "Together these used 2.6 vCPU-minutes."]}}